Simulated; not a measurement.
{"formula": "LuSi", "space_group": "Cmcm", "property": "relaxed structure and ground state", "method": {"name": "PBE+D3", "program": "dft", "in_general": "The crystal is relaxed with density functional theory in a plane-wave PAW code, using PBE+D3, with spin. That is PBE, a GGA functional, with the D3(BJ) correction for dispersion forces. DFT starts from a learned potential's guess (PET-MAD or PET-OMat) where that lies near the starting structure, and from the starting structure too where the guess goes far. A few collinear magnetic orders are tried wherever a moment survives, and the relaxation keeps the starting symmetry unless such an order lowers it. All this is at 0 K, for perfectly ordered crystals, without zero-point energy, spin–orbit coupling or a Hubbard U."}, "structure": {"cell": {"a": 4.1, "b": 10.153, "c": 3.717}, "sites": [["Lu", "4c", 0, 0.1409, 0.25], ["Si", "4c", 0, 0.421, 0.25]], "relaxed_in": "PBE+D3", "starting_structure": "a calculated one from the Materials Project", "before_relaxation": {"space_group": "Cmcm", "cell": {"a": 4.155, "b": 10.261, "c": 3.744}, "sites": [["Lu", "4c", 0, 0.1407, 0.25], ["Si", "4c", 0, 0.4216, 0.25]]}}, "values": {"volume_Å3_per_atom": 19.34, "density_g_per_cm3": 8.72, "formation_energy_eV_per_atom": -0.868, "band_gap_eV": 0.0, "magnetic_order": "none"}, "notes_on_the_results": {"notes": ["Relaxed LuSi: space group Cmcm, 4 atoms in the primitive cell, 19.34 Å³ per atom, 8.72 g/cm³", "Neighbours: Lu has 7 Si (5 at 2.84 and 2 at 3.03 Å) and 6 Lu (2 at 3.41 and 4 at 3.54 Å). Si has 2 Si at 2.46 Å (98° apart) and 7 Lu (5 at 2.84 and 2 at 3.03 Å).", "Formation energy: −0.868 eV per atom, from hcp Lu (space group P6_3/mmc) and Si (space group Fd-3m).", "Magnetism: no moments. No lower state came from starting with parallel spins.", "Band gap (PBE+D3): none, so it is a metal. The density of states at the Fermi level, averaged over about 0.1 eV, is 0.45 per eV per atom."]}, "run_times": {"this_calculation": ["PBE+D3 single point, 4 runs (4 atoms): from 3 s (120 k-points, spin-polarised) to 6 s (400 k-points, light settings) on 4 vCPUs, summing to 17 s.", "PBE+D3 relaxation (4 atoms, 480 k-points, 5 steps): 5 s on 4 vCPUs (AMD EPYC).", "PBE+D3 relaxation (4 atoms, 2,646 k-points, 5 steps): 8 s on 16 vCPUs (AMD EPYC).", "PBE+D3 single point with band energies (4 atoms, 576 k-points, bands at 424 k-points): 10 s on 4 vCPUs (AMD EPYC).", "s-dftd3, D3 dispersion energies at several volumes (4 atoms): 1 s on 4 vCPUs (AMD EPYC).", "Together these used 4.3 vCPU-minutes."]}}